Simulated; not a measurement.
{"formula": "Cu3Ge", "space_group": "I4/mmm", "property": "plasma frequency and Fermi velocity", "method": {"name": "r²SCAN", "program": "The DFT code and BoltzTraP2 26.3.1", "known_error": "In our tests on 28 metals, its plasma frequencies missed the measured ones by 13% in the median and were mostly too high, most of all in the magnets Fe and FeSn, at 1.7 and 2.6 times the measured."}, "notes": ["BoltzTraP2 interpolated the bands from 2266 irreducible k-points. The sums over the Fermi surface are at 300 K, without spin–orbit coupling. The plasma frequency is Drude's, unscreened. All electrons are taken to have one mean free path λ, which isn't calculated. Correlations that make electrons heavier are left out."], "values": {"plasma_frequency_eV": 7.06, "rms_fermi_velocity_1e5_m_per_s": 9.15, "resistivity_times_mean_free_path_1e-16_ohm_m2": 9.72, "lowest_plasma_frequency_eV": 6.26, "highest_plasma_frequency_eV": 7.43, "resistivity_times_mean_free_path_along_best_axis_1e-16_ohm_m2": 9.04, "resistivity_times_mean_free_path_along_worst_axis_1e-16_ohm_m2": 11.5}, "structure": {"cell": {"a": 3.682, "c": 7.299}, "sites": [["Cu", "2a", 0, 0, 0], ["Cu", "4d", 0, 0.5, 0.25], ["Ge", "2b", 0, 0, 0.5]], "relaxed_in": "r²SCAN", "starting_structure": "a calculated one from the Alexandria database"}, "ground_state": {"method": "r²SCAN", "program": "dft", "energy_above_hull_meV_per_atom": 40, "magnetic_order": "none"}, "notes_on_the_results": {"notes": ["The plasma frequency is 7.43 eV in the ab plane and 6.26 along c, with a root mean square of 7.06. On their own k-mesh, these sums have 0.28 states per eV and atom at the Fermi level.", "The resistivity times λ is 9.04 × 10⁻¹⁶ Ω m² in the ab plane and 11.5 along c, with a harmonic mean of 9.72.", "The remaining notes are on the crystal's structure and ground state.", "Another structure of this formula, one from the Materials Project in space group Pmmn, lies 24 meV per atom below the crystal."]}, "run_times": {"this_property": ["r²SCAN single point with band energies, 8 runs (4 atoms, 864 k-points): from 7 s (bands at 153 k-points) to 28 s (bands at 905 k-points) on 4 vCPUs, summing to 2.0 min.", "BoltzTraP2, band interpolation and Boltzmann transport, 4 runs (4 atoms, 4 bands): from 10 s (330 irreducible k-points) to 59 s (2,266 irreducible k-points) on 4 vCPUs (AMD EPYC), summing to 96 s.", "Together these used 15 vCPU-minutes."]}}